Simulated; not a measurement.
{"formula": "Ge3N4", "space_group": "Fd-3m", "property": "the elastic constants, and the bulk, shear and Young's moduli", "method": {"name": "small strains, starting from the crystal as relaxed in BLYP", "program": "our DFT code", "run_in": "BLYP", "as_run": ["Our DFT code strained the relaxed crystal, in BLYP."], "in_general": "The cell is strained slightly along each independent direction, its atoms are relaxed, and the elastic constants are read from the stresses, in the ground state's own method and magnetic order. The moduli are Hill's means for a dense polycrystal at 0 K. They say how a perfect crystal gives at first, and nothing of when it yields or breaks. Our DFT code, VASP or ABINIT gives the forces and stresses, and our own scripts fit the constants to them. Outside our DFT code they also relax the atoms, and they correct VASP's stress for its cutoff."}, "notes": ["Our DFT code strained the relaxed crystal, in BLYP."], "structure": {"origin_choice": 2, "cell": {"a": 8.413}, "sites": [["Ge", "8a", 0.125, 0.125, 0.125], ["Ge", "16d", 0.5, 0.5, 0.5], ["N", "32e", 0.2585, 0.2585, 0.2585]], "relaxed_in": "BLYP", "starting_structure": "a calculated one from the Materials Project"}, "values": {"bulk_modulus_in_GPa": 185, "shear_modulus_in_GPa": 147, "Young's_modulus_in_GPa": 349}, "notes_on_the_results": {"notes": ["Elastic constants in GPa (atoms relaxed under strains of about 1%): C₁₁ = 308, C₁₂ = 124, C₄₄ = 202.", "A polycrystal, by Hill's mean: bulk modulus 185 GPa, shear modulus 147 GPa, Young's modulus 349 GPa, Poisson's ratio 0.19."]}, "run_times": {"this_calculation": ["Our DFT code, BLYP relaxation in a fixed cell for the elastic constants, 2 runs (14 atoms, 5×5×5 k-mesh, 4 steps): 18 to 25 s each on 4 vCPUs (AMD EPYC)."]}}